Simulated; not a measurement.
{"material": "amorphous SiO₂/largely crystalline HfO₂ with an oxide layer of 50% Gd and 50% Yb", "family": "dipole layers between amorphous silica and largely crystalline hafnia", "design": {"dopant": "Gd", "codopant": "Yb", "share": 50}, "added_cations_1e14_per_cm2": {"Gd": 3.63, "Yb": 3.63}, "method": "Learned potentials made this structure. NEP89 quenched the two films, and PET-MAD relaxed them, and then, with every mass set to 25 u, melted the middle of the stack at 5000 K, held it at 3200 K for 4.5 ps, cooled it to 1400 K in 9 ps and then to 100 K, and relaxed it. r²SCAN in VASP at 420 eV (PAW, Γ point, dipole correction) then relaxed it for up to 12 steps, towards 0.12 eV/Å. Atoms tagged 0 stayed where the potentials put them, and those tagged 2 moved as one body. A threshold shift is the vacuum step of a blank, which is the same stack with a layer of HfO₂, less this stack's. The learned potential is poor for open 4f shells, so it melted Y in place of Gd, and only the DFT relaxation tells the two apart. There Gd is trivalent, with its 4f electrons held in the core, so their levels are left out of the gap. The learned potential is poor for open 4f shells, so it melted Lu in place of Yb, and only the DFT relaxation tells the two apart. There Yb is trivalent, with its 4f electrons held in the core, so their levels are left out of the gap. Our DFT code has no PAW file of Eu, Gd or Yb with 4f in the core, so VASP calculated these cells. The undoped ones are our DFT code's.", "check_against_measurements": "This method missed its check: for six elements, differences between mean shifts were 0.32 V off, where 0.25 was allowed and predicting no change gives 0.44. That supports a large change's direction, and not its size. The other quantities are unchecked. Measured with Gd alone, in other stacks: about −0.35 V from a cap of unknown dose, though +0.11 V without the gate's silicon overlayer (Caraveo-Frescas et al., Applied Physics Letters, 2012). No measured shift was compared for Yb.", "limits": "There is no silicon channel, gate metal or fixed charge, and the layer was put at the interface by hand. The potentials have no explicit long-range electrostatics. PET-MAD's energies favour large dipoles more than r²SCAN's do, so it probably exaggerates differences between layers. The slab's free faces can set its gap. The melt's height is fixed by an assumed volume for each oxide, which the added thickness mostly repeats.", "note": "This is one small glass. Its step scatters from glass to glass by 0.6 to 1.2 V, depending on the layer, so only the mean of many is a prediction. A state's shares are of its weight inside VASP's PAW spheres, and another division would give other shares.", "zero_of_the_shifts": "The blank only adds HfO₂ to HfO₂, which should shift nothing, yet its vacuum step lies 0.26 ± 0.05 V from that of the stack with no layer, for an unknown cause. So the zero of these shifts is unsure by about that much, and those from the blank were mostly more negative than the measured ones.", "threshold_shift_of_all_cells_V": {"mean": -0.424, "standard_error": 0.083, "cells": 128, "mean_from_the_stack_with_no_layer": -0.159}, "r2SCAN": {"vacuum_step_hafnia_less_silica_eV": 0.763, "slab_gap_eV": 3.001, "highest_filled_state_shares": {"O": 0.94, "Si": 0.0, "Hf": 0.06, "Gd": 0.0, "Yb": 0.0}, "lowest_empty_state_shares": {"O": 0.24, "Si": 0.01, "Hf": 0.51, "Gd": 0.13, "Yb": 0.12}, "threshold_shift_V": -2.669, "largest_force_left_eV_per_angstrom": 0.155, "dopants": {"Gd": {"effective_coordination_number": 5.72, "oxygen_bond_angstrom": 2.335, "share_of_its_oxygens_on_Si": 0.3, "share_of_its_oxygens_on_Hf": 0.74}, "Yb": {"effective_coordination_number": 5.01, "oxygen_bond_angstrom": 2.201, "share_of_its_oxygens_on_Si": 0.47, "share_of_its_oxygens_on_Hf": 0.6}}, "Si_O_Si_bridges": 42, "oxygens_on_one_Si": 12, "O_O_bonds": 0}, "structure_from_the_learned_potentials": {"cell_angstrom": [10.5, 10.5, 29.0], "elements": "O O O O O Si O Si O O O O Si O Si O Si O Si O O O O Si O Si Si Si O Si O O O Si O Si Si O Si Si O O Si O O Si O Si O O O O O O O Si Si O O O O Si O O O O O O Si O O Si O Hf O O O O Hf Hf O O Hf O O Hf O O Hf O Hf O O O O O Hf O Hf O O O O O O O Hf O O O Hf Hf Hf O O Hf O Hf Hf O O O Hf Hf Hf O O O O O O Hf Hf Hf O O Hf O O O O O O Hf Gd Yb O O O O Gd O O O O Yb O O Yb O Yb Gd Gd O", "tags": "00010111010101100110000000010110111000000010110111001100010111111011110112222121121122112121222212112222122121122112121222111122211211121111121211111111111111111111", "positions_angstrom": [[1.98, 3.914, 7.833], [7.871, 2.614, 7.95], [5.545, 5.747, 6.455], [5.428, 8.281, 10.4], [4.013, 0.08, 5.874], [0.428, 0.194, 11.767], [3.618, 5.318, 10.233], [0.555, 5.167, 11.713], [9.98, 6.447, 5.073], [7.461, 0.125, 12.117], [4.756, 4.007, 8.222], [8.409, 1.644, 10.33], [0.583, 4.335, 8.562], [7.368, 9.756, 9.52], [4.122, 8.697, 11.277], [0.914, 9.46, 8.812], [7.845, 2.907, 6.336], [10.263, 1.325, 12.674], [2.13, 10.359, 9.415], [8.814, 4.104, 5.814], [8.344, 1.584, 5.5], [6.611, 7.559, 8.132], [1.002, 4.284, 5.419], [5.262, 9.753, 6.491], [1.362, 9.98, 6.298], [8.335, 0.04, 6.022], [10.143, 5.045, 5.913], [8.99, 8.99, 16.795], [5.351, 8.254, 5.867], [8.919, 6.958, 12.726], [5.664, 7.234, 15.028], [2.798, 0.661, 8.126], [0.02, 6.666, 12.322], [8.209, 10.497, 10.698], [1.336, 9.739, 12.77], [9.176, 7.733, 5.711], [5.084, 4.227, 6.653], [10.095, 8.07, 7.008], [2.203, 3.553, 6.245], [0.196, 9.522, 7.363], [6.27, 3.27, 6.085], [4.989, 9.603, 8.078], [5.542, 3.649, 12.288], [9.394, 0.018, 7.278], [9.719, 9.935, 10.912], [4.882, 4.457, 9.727], [2.123, 1.965, 5.94], [3.468, 5.715, 11.807], [0.015, 8.68, 16.182], [6.178, 5.422, 9.942], [6.756, 10.362, 6.362], [8.835, 9.25, 5.094], [3.505, 7.316, 11.946], [8.44, 6.021, 13.98], [10.26, 2.956, 8.735], [2.582, 0.539, 6.527], [6.294, 7.138, 6.584], [3.12, 9.341, 10.179], [7.734, 7.048, 5.903], [4.606, 4.921, 12.681], [8.493, 4.25, 9.975], [7.492, 5.174, 10.822], [7.094, 4.217, 12.099], [10.117, 4.203, 12.604], [1.476, 0.772, 10.608], [10.331, 5.324, 7.516], [4.485, 9.664, 12.493], [0.661, 5.004, 10.086], [8.753, 2.813, 9.256], [8.085, 6.569, 11.376], [3.7, 4.014, 5.836], [6.102, 8.824, 9.039], [8.679, 7.182, 20.302], [1.797, 7.287, 22.4], [5.294, 0.604, 23.927], [0.046, 0.918, 22.101], [5.293, 3.411, 23.865], [3.587, 1.905, 14.895], [8.798, 2.037, 22.394], [7.0, 1.693, 19.711], [7.856, 8.399, 15.802], [1.794, 0.605, 23.922], [3.434, 1.253, 19.333], [7.194, 10.296, 19.34], [5.298, 8.664, 23.873], [5.298, 7.288, 22.404], [5.52, 8.384, 18.084], [1.896, 7.414, 20.188], [3.548, 9.953, 23.499], [3.806, 5.916, 18.429], [0.048, 9.955, 23.497], [8.816, 2.162, 20.257], [3.546, 0.919, 22.107], [8.797, 5.852, 23.924], [5.292, 5.851, 23.927], [7.051, 8.696, 21.922], [10.045, 4.736, 14.737], [0.046, 6.171, 22.105], [7.075, 6.089, 15.79], [3.352, 9.843, 18.781], [1.795, 5.851, 23.92], [3.546, 6.172, 22.104], [1.793, 3.412, 23.86], [7.046, 6.172, 22.112], [6.729, 5.78, 17.785], [3.54, 3.441, 21.91], [0.044, 4.7, 23.489], [5.411, 7.398, 20.327], [0.046, 8.692, 21.919], [9.074, 0.093, 17.075], [1.606, 9.756, 17.086], [3.542, 4.701, 23.491], [5.295, 2.037, 22.398], [2.598, 9.118, 15.24], [1.022, 6.213, 15.287], [7.048, 9.954, 23.503], [4.178, 2.428, 17.724], [1.795, 2.036, 22.391], [7.03, 8.341, 19.496], [1.8, 8.662, 23.868], [8.795, 3.413, 23.863], [0.041, 3.442, 21.906], [5.059, 4.419, 17.679], [9.661, 1.684, 15.907], [10.486, 7.696, 19.576], [5.128, 1.814, 20.271], [7.044, 3.446, 21.912], [7.047, 0.922, 22.113], [8.798, 8.664, 23.876], [0.707, 3.342, 15.59], [6.757, 3.179, 18.356], [7.045, 4.702, 23.496], [2.386, 2.491, 16.303], [3.735, 7.824, 19.356], [2.62, 7.869, 17.379], [8.801, 0.605, 23.924], [1.915, 5.998, 17.16], [8.769, 8.189, 18.185], [1.817, 1.858, 20.248], [8.941, 5.272, 16.371], [7.862, 0.892, 14.785], [3.555, 8.695, 21.917], [3.008, 4.401, 16.63], [8.798, 7.291, 22.405], [8.337, 2.211, 12.846], [0.741, 8.194, 14.204], [1.875, 1.204, 17.823], [0.317, 6.016, 18.397], [0.503, 9.505, 18.801], [5.86, 4.332, 15.842], [10.491, 1.18, 19.32], [5.287, 10.291, 15.138], [5.841, 2.452, 13.285], [8.761, 3.166, 14.771], [9.654, 2.615, 17.697], [7.09, 9.556, 14.027], [5.072, 3.204, 10.775], [0.978, 0.738, 15.627], [4.636, 8.558, 16.201], [2.056, 5.143, 12.32], [3.171, 0.072, 13.845], [8.656, 4.539, 18.352], [5.814, 1.965, 15.382], [9.014, 8.444, 13.303]]}, "structure_after_r2SCAN": {"cell_angstrom": [10.5, 10.5, 29.0], "elements": "O O O O O Si O Si O O O O Si O Si O Si O Si O O O O Si O Si Si Si O Si O O O Si O Si Si O Si Si O O Si O O Si O Si O O O O O O O Si Si O O O O Si O O O O O O Si O O Si O Hf O O O O Hf Hf O O Hf O O Hf O O Hf O Hf O O O O O Hf O Hf O O O O O O O Hf O O O Hf Hf Hf O O Hf O Hf Hf O O O Hf Hf Hf O O O O O O Hf Hf Hf O O Hf O O O O O O Hf Gd Yb O O O O Gd O O O O Yb O O Yb O Yb Gd Gd O", "tags": "00010111010101100110000000010110111000000010110111001100010111111011110112222121121122112121222212112222122121122112121222111122211211121111121211111111111111111111", "positions_angstrom": [[1.98, 3.914, 7.833], [7.871, 2.614, 7.95], [5.545, 5.747, 6.455], [5.404, 8.284, 10.386], [4.013, 0.08, 5.874], [0.354, 0.269, 11.686], [3.56, 5.398, 10.189], [0.483, 5.234, 11.653], [9.98, 6.447, 5.073], [7.359, 0.13, 12.012], [4.756, 4.007, 8.222], [8.365, 1.662, 10.283], [0.583, 4.335, 8.562], [7.355, 9.761, 9.448], [4.109, 8.735, 11.26], [0.914, 9.46, 8.812], [7.845, 2.907, 6.336], [10.171, 1.381, 12.599], [2.102, 10.403, 9.414], [8.814, 4.104, 5.814], [8.344, 1.584, 5.5], [6.611, 7.559, 8.132], [1.002, 4.284, 5.419], [5.262, 9.753, 6.491], [1.362, 9.98, 6.298], [8.335, 0.04, 6.022], [10.143, 5.045, 5.913], [8.919, 9.108, 16.607], [5.351, 8.254, 5.867], [8.826, 7.058, 12.574], [5.696, 7.478, 14.666], [2.798, 0.661, 8.126], [-0.061, 6.743, 12.198], [8.161, 10.518, 10.634], [1.292, 9.792, 12.608], [9.176, 7.733, 5.711], [5.084, 4.227, 6.653], [10.095, 8.07, 7.008], [2.203, 3.553, 6.245], [0.196, 9.522, 7.363], [6.27, 3.27, 6.085], [4.989, 9.603, 8.078], [5.462, 3.744, 12.28], [9.394, 0.018, 7.278], [9.678, 9.982, 10.817], [4.819, 4.507, 9.713], [2.123, 1.965, 5.94], [3.386, 5.784, 11.768], [-0.106, 8.769, 15.924], [6.125, 5.462, 9.855], [6.756, 10.362, 6.362], [8.835, 9.25, 5.094], [3.415, 7.388, 11.902], [8.309, 6.116, 13.801], [10.26, 2.956, 8.735], [2.582, 0.539, 6.527], [6.294, 7.138, 6.584], [3.124, 9.441, 10.191], [7.734, 7.048, 5.903], [4.524, 5.017, 12.65], [8.451, 4.279, 9.933], [7.435, 5.23, 10.74], [7.005, 4.32, 12.033], [10.001, 4.281, 12.489], [1.41, 0.868, 10.533], [10.331, 5.324, 7.516], [4.511, 9.688, 12.473], [0.644, 5.05, 10.037], [8.745, 2.84, 9.25], [8.033, 6.65, 11.207], [3.7, 4.014, 5.836], [6.092, 8.818, 9.033], [8.486, 6.882, 19.854], [1.59, 7.044, 21.954], [5.088, 0.36, 23.482], [-0.16, 0.674, 21.655], [5.087, 3.168, 23.419], [3.502, 2.017, 14.637], [8.591, 1.793, 21.949], [6.802, 1.547, 19.182], [7.745, 8.553, 15.658], [1.588, 0.361, 23.477], [3.265, 1.248, 18.976], [6.926, 10.133, 18.923], [5.092, 8.421, 23.428], [5.091, 7.045, 21.958], [5.312, 8.288, 17.759], [1.708, 7.282, 19.8], [3.341, 9.709, 23.053], [3.616, 5.906, 18.151], [-0.158, 9.711, 23.051], [8.552, 2.004, 19.851], [3.34, 0.675, 21.661], [8.59, 5.608, 23.479], [5.085, 5.607, 23.481], [6.844, 8.453, 21.476], [9.878, 4.82, 14.592], [-0.16, 5.927, 21.659], [6.938, 6.212, 15.598], [3.23, 9.843, 18.421], [1.588, 5.607, 23.475], [3.34, 5.928, 21.659], [1.586, 3.168, 23.414], [6.839, 5.928, 21.666], [6.571, 5.822, 17.606], [3.333, 3.197, 21.464], [-0.163, 4.457, 23.044], [5.214, 7.225, 19.928], [-0.16, 8.448, 21.473], [9.081, 0.207, 16.932], [1.513, 9.77, 16.838], [3.336, 4.458, 23.045], [5.089, 1.793, 21.952], [2.481, 9.154, 14.995], [0.856, 6.264, 15.091], [6.841, 9.711, 23.057], [4.019, 2.476, 17.381], [1.589, 1.792, 21.946], [6.832, 8.153, 19.127], [1.593, 8.419, 23.423], [8.589, 3.169, 23.418], [-0.165, 3.199, 21.461], [4.868, 4.484, 17.381], [9.592, 1.761, 15.648], [10.299, 7.665, 19.294], [4.989, 1.708, 19.854], [6.838, 3.202, 21.466], [6.84, 0.678, 21.668], [8.592, 8.42, 23.431], [0.575, 3.397, 15.291], [6.59, 2.996, 17.756], [6.838, 4.458, 23.05], [2.251, 2.54, 15.995], [3.54, 7.821, 19.077], [2.472, 7.86, 17.094], [8.595, 0.362, 23.478], [1.766, 6.002, 16.944], [8.695, 8.268, 17.973], [1.645, 1.768, 19.88], [8.746, 5.394, 16.168], [7.762, 0.921, 14.657], [3.349, 8.451, 21.472], [2.867, 4.449, 16.327], [8.591, 7.047, 21.959], [8.175, 2.251, 12.732], [0.659, 8.233, 14.007], [1.781, 1.214, 17.491], [0.134, 5.979, 18.094], [0.437, 9.449, 18.518], [5.654, 4.589, 15.562], [10.302, 1.142, 18.948], [5.122, 10.383, 15.057], [5.78, 2.534, 13.244], [8.597, 3.253, 14.639], [9.617, 2.734, 17.407], [6.895, 9.566, 13.906], [4.978, 3.274, 10.776], [0.904, 0.8, 15.329], [4.456, 8.565, 15.92], [1.974, 5.214, 12.276], [3.103, 0.181, 13.696], [8.562, 4.63, 18.181], [5.76, 2.022, 15.405], [8.915, 8.539, 13.145]]}, "run_times": ["melt and quench of 2 cells with the learned potential PET-MAD, 64 runs (164 atoms): 2,868 to 4,470 s each on 4 vCPUs (AMD EPYC, Intel Xeon).", "r²SCAN relaxation in VASP, 128 runs (164 atoms): 917 to 5,126 s each on 16 vCPUs (AMD EPYC, Intel Xeon).", "HSE06 single point in VASP, 4 runs (164 atoms): 1,371 to 2,022 s each on 16 vCPUs (AMD EPYC, Intel Xeon)."]}